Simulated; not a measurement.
{"material": "Pd₂Si on AlN(000-1)", "family": "contacts to nitride semiconductors", "design": {"semiconductor": "AlN", "face": "(000-1)", "contact": "Pd2Si"}, "name": "Pd₂Si on AlN(000-1)", "semiconductor": "AlN", "semiconductor_face": "(000-1)", "contact": "Pd2Si", "contact_structure": "Fe₂P type", "contact_space_group": "P-62m", "spin": "none, so any magnetic order is left out", "terminating_element": null, "segregated_element": null, "method": "Periodic cells of alternating semiconductor and contact, each with two interfaces and its own orientation of the contact, which takes the strain. The learned potential PET-MAD chose each cell's endings and arrangement. Our DFT code then relaxed all but the semiconductor's middle in r²SCAN (PAW, 480 eV). A barrier joins r²SCAN's Fermi level to the bulk's HSE06 band edges through the electrostatic potential in that middle, with spin–orbit coupling in the valence edge. It is the named face's, and the interface energy is the mean of that face's and the opposite one's. The interface energy is against the bulk semiconductor and the strained contact, whose strain energy is the learned potential's, at the chemical potentials given, which are in the middle of any range that is left free, and against the pure element for any added atoms. That with no reservoir has each cell at the potentials that favour it least, of those that the two crystals allow. A relaxation has settled once its forces are under 0.12 eV/Å and the next step promises under 0.03 eV, or once they are under 0.35 eV/Å and two steps have gained under 0.03 eV.", "check_against_measurements": {"summary": "This method failed its comparison with measurements on such contacts. Against published electron barriers of 13 contacts on GaN and AlN, it was 1.16 eV off (root mean square), though studies of n-type and p-type layers differ by more than that among themselves. Within one study, the difference between two contacts was 1.00 eV off, which is worse than the 0.42 eV of predicting none. AlGaN₂, BN, most compounds and interface energies are unchecked. That comparison came before the search was made to favour stoichiometric faces, and a rerun of most of its cases was still worse than predicting none. The calculated gaps of GaN and AlN are 3.15 and 5.61 eV, against a measured 3.43 (Liu et al., MRS Proceedings) and 6.02 (Physical Review B 82, 075208, 2010). So these values are this method's, and aren't known to be a real contact's.", "properties": {}}, "notes": ["on this polar face the barrier is rough, as the potential's slope in the semiconductor's middle is followed in a straight line to the face", "every interface is clean and at 0 K; the search lets the outer 3 to 4 Å of each crystal mix, which for a reactive metal can take up most or all of the contact, as that may be only 11 Å thick", "the search is short and can miss the lowest arrangement, and the barriers have no image lowering or band bending", "the k-mesh is shifted to leave out the zone's centre, so states at a band's very edge aren't sampled; a negative barrier means that the Fermi level lies in the band, and its size is rough", "VASP supplied the band edges' small steps from the k-mesh to the true extrema, and the spin–orbit shift", "in choosing the cells, any more or less N than a stoichiometric face has was priced at whichever end of the semiconductor's range of chemical potentials favours it least", "the search could add or remove outer atoms, so the element that meets the contact needn't be the one that usually ends this face"], "electron_barrier_eV": 3.34, "hole_barrier_eV": 2.27, "hse06_band_gap_eV": 5.61, "interface_energy_J_per_m2": 2.19, "interface_energy_with_no_reservoir_J_per_m2": 2.25, "values_are": "means over the cells", "cells_without_a_result": 0, "barrier_standard_error_eV": 0.5, "barrier_standard_error_is": "from these cells' scatter", "chemical_potentials_against_the_elements_eV": {"Al": -1.63, "N": -1.63, "Pd": -0.52, "Si": -1.04}, "cells": [{"contact_face": "(10-10)", "contact_strains_percent": [2.4, -4.0], "area_angstrom2": 66.8, "formula": "Al72N72Pd48Si25", "electron_barrier_eV": 2.84, "hole_barrier_eV": 2.77, "interface_energy_J_per_m2": 2.19, "rough_electron_barrier_at_the_opposite_face_eV": 2.72, "k_mesh": [4, 4, 1], "largest_force_eV_per_angstrom": 0.101, "relaxation_settled": true, "thickest_mixed_layer_angstrom": 0.0, "contact_atoms": 73, "contact_atoms_over_3.6_angstrom_from_the_semiconductors": 54, "structure_from_the_learned_potential": {"lattice_angstrom": [[6.212, 0.0, 0.0], [0.0, 10.759, 0.0], [-0.587, 2.606, 38.593]], "species": ["Pd", "Pd", "Pd", "Si", "Si", "Si", "Pd", "Pd", "Pd", "Pd", "Si", "Si", "Si", "Pd", "Pd", "Pd", "Pd", "Pd", "Al", "Al", "Al", "Al", "Al", "Al", "Al", "Al", "N", "N", "N", "N", "N", "N", "N", "N", "Al", "Al", "Al", "Al", "Al", "Al", "Al", "Al", "N", "N", "N", "N", "N", "N", "N", "N", "Al", "Al", "Al", "Al", "Al", "Al", "Al", "Al", "N", "N", "N", "N", "N", "N", "N", "N", "Al", "Al", "Al", "Al", "Al", "Al", "Al", "Al", "N", "N", "N", "N", "N", "N", "N", "N", "Al", "Al", "Al", "Al", "Al", "Al", "Al", "Al", "N", "N", "N", "N", "N", "N", "N", "N", "Al", "Al", "Al", "Al", "Al", "Al", "Al", "Al", "N", "N", "N", "N", "N", "N", "N", "N", "Al", "Al", "Al", "Al", "Al", "Al", "Al", "Al", "N", "N", "N", "N", "N", "N", "N", "N", "Al", "Al", "Al", "Al", "Al", "Al", "Al", "Al", "N", "N", "N", "N", "N", "N", "N", "N", "Al", "Al", "Al", "Al", "Al", "Al", "Al", "Al", "N", "N", "N", "N", "N", "N", "N", "N", "Si", "Si", "Si", "Si", "Pd", "Pd", "Pd", "Pd", "Pd", "Pd", "Pd", "Pd", "Si", "Si", "Pd", "Pd", "Si", "Pd", "Pd", "Pd", "Pd", "Pd", "Si", "Si", "Si", "Pd", "Pd", "Pd", "Pd", "Pd", "Pd", "Si", "Si", "Si", "Pd", "Pd", "Pd", "Pd", "Pd", "Pd", "Si", "Si", "Si", "Pd", "Pd", "Pd", "Pd", "Pd", "Pd", "Si", "Si", "Si", "Pd", "Pd", "Pd"], "cartesian_positions_angstrom": [[2.381, 8.123, -14.92], [2.378, 0.966, -14.898], [2.419, 4.456, -14.862], [4.178, 2.686, -14.538], [4.152, 6.238, -14.495], [4.153, 10.006, -14.527], [0.273, 9.988, -14.189], [0.289, 6.231, -14.185], [0.269, 2.695, -14.138], [4.802, 8.115, -12.991], [1.002, 8.114, -12.835], [1.098, 4.484, -12.695], [1.116, 0.932, -12.649], [2.662, 6.345, -12.588], [4.866, 4.508, -12.644], [2.655, 9.876, -12.608], [2.69, 2.699, -12.55], [4.915, 0.909, -12.551], [4.607, 2.701, -10.342], [4.658, 8.07, -10.335], [6.199, 5.317, -10.279], [3.137, 5.368, -10.274], [3.098, 0.003, -10.252], [1.576, 8.071, -10.269], [6.193, 0.049, -10.235], [1.586, 2.687, -10.189], [6.211, 8.992, -9.733], [1.542, 6.26, -9.699], [4.689, 6.284, -9.698], [6.198, 3.531, -9.679], [3.123, 8.958, -9.67], [4.632, 0.917, -9.655], [1.55, 0.893, -9.62], [3.112, 3.608, -9.614], [6.209, 8.969, -7.775], [1.551, 6.272, -7.761], [4.668, 6.281, -7.763], [6.203, 3.571, -7.746], [3.113, 8.962, -7.748], [4.65, 0.906, -7.727], [1.552, 0.893, -7.711], [3.113, 3.596, -7.713], [1.548, 8.07, -7.2], [0.001, 5.37, -7.192], [4.668, 8.069, -7.188], [6.203, 10.754, -7.179], [3.111, 5.396, -7.18], [3.107, 10.752, -7.169], [1.552, 2.692, -7.168], [4.658, 2.689, -7.153], [0.001, 5.378, -5.272], [1.551, 8.069, -5.276], [-0.002, -0.006, -5.263], [1.552, 2.693, -5.258], [3.108, 5.388, -5.266], [4.663, 8.068, -5.272], [3.107, 10.755, -5.259], [4.66, 2.69, -5.251], [4.662, 6.276, -4.69], [6.212, 8.962, -4.689], [4.659, 0.894, -4.684], [6.212, 3.588, -4.684], [1.551, 6.278, -4.692], [3.106, 8.96, -4.692], [1.551, 0.895, -4.69], [3.105, 3.592, -4.688], [4.659, 6.276, -2.781], [6.212, 8.966, -2.781], [4.659, 0.897, -2.781], [6.212, 3.586, -2.781], [1.553, 6.276, -2.781], [3.106, 8.966, -2.781], [1.553, 0.897, -2.781], [3.106, 3.586, -2.781], [0.0, 5.38, -2.193], [1.553, 8.069, -2.193], [0.0, 0.0, -2.193], [1.553, 2.69, -2.193], [3.106, 5.38, -2.193], [4.659, 8.069, -2.193], [3.106, 10.759, -2.193], [4.659, 2.69, -2.193], [0.0, 5.38, -0.294], [1.553, 8.069, -0.294], [0.0, 0.0, -0.294], [1.553, 2.69, -0.294], [3.106, 5.38, -0.294], [4.659, 8.069, -0.294], [3.106, 10.759, -0.294], [4.659, 2.69, -0.294], [4.659, 6.276, 0.294], [6.212, 8.966, 0.294], [4.659, 0.897, 0.294], [6.212, 3.586, 0.294], [1.553, 6.276, 0.294], [3.106, 8.966, 0.294], [1.553, 0.897, 0.294], [3.106, 3.586, 0.294], [4.659, 6.276, 2.193], [6.212, 8.966, 2.193], [4.659, 0.897, 2.193], [6.212, 3.586, 2.193], [1.553, 6.276, 2.193], [3.106, 8.966, 2.193], [1.553, 0.897, 2.193], [3.106, 3.586, 2.193], [0.0, 5.38, 2.781], [1.553, 8.069, 2.781], [0.0, 0.0, 2.781], [1.553, 2.69, 2.781], [3.106, 5.38, 2.781], [4.659, 8.069, 2.781], [3.106, 10.759, 2.781], [4.659, 2.69, 2.781], [0.004, 5.382, 4.673], [1.548, 8.07, 4.679], [-0.001, -0.002, 4.676], [1.557, 2.685, 4.682], [3.106, 5.38, 4.681], [4.661, 8.071, 4.676], [3.104, 10.76, 4.679], [4.664, 2.691, 4.672], [4.663, 6.276, 5.271], [6.209, 8.969, 5.287], [4.659, 0.899, 5.277], [6.215, 3.59, 5.273], [1.55, 6.279, 5.284], [3.104, 8.963, 5.269], [1.547, 0.889, 5.284], [3.114, 3.582, 5.271], [3.098, 8.96, 7.154], [4.658, 6.272, 7.157], [3.123, 3.583, 7.161], [0.018, 3.593, 7.16], [4.665, 0.896, 7.168], [1.552, 6.293, 7.184], [1.534, 0.88, 7.184], [6.204, 8.978, 7.188], [3.11, 5.377, 7.742], [1.564, 2.685, 7.739], [4.645, 8.06, 7.764], [3.115, 10.749, 7.757], [4.69, 2.69, 7.786], [1.55, 8.094, 7.788], [6.206, 5.382, 7.793], [6.182, 0.002, 7.822], [4.68, 8.083, 9.637], [1.64, 2.636, 9.613], [3.062, -0.002, 9.625], [3.064, 5.361, 9.627], [4.698, 2.732, 9.67], [0.038, 5.422, 9.689], [1.503, 8.083, 9.706], [6.186, 10.733, 9.768], [3.14, 3.586, 10.16], [1.579, 6.304, 10.189], [1.538, 0.868, 10.168], [0.111, 3.594, 10.273], [4.623, 6.263, 10.251], [6.168, 8.948, 10.278], [3.117, 8.973, 10.292], [4.581, 0.94, 10.34], [0.581, 3.626, 11.964], [4.326, 6.39, 11.993], [4.028, 1.243, 12.012], [3.264, 8.888, 12.078], [1.843, 0.346, 12.279], [1.969, 6.684, 12.326], [2.96, 3.47, 12.349], [5.689, 8.394, 12.481], [5.825, 1.986, 13.316], [5.763, 5.176, 13.354], [4.327, 10.471, 13.868], [2.059, 8.907, 14.172], [0.541, 10.73, 14.341], [0.534, 7.117, 14.463], [2.148, 5.174, 14.586], [2.201, 1.828, 14.576], [0.505, 3.505, 14.98], [4.237, 7.179, 14.633], [4.269, 3.524, 15.181], [5.95, 1.48, 16.111], [5.99, 5.485, 16.185], [5.932, 9.028, 15.902], [3.61, 1.637, 16.517], [3.618, 5.48, 16.444], [3.62, 8.939, 16.333], [1.799, 3.5, 16.977], [1.868, 7.261, 16.66], [1.932, -0.159, 16.637], [4.974, 3.489, 18.045], [4.918, 7.262, 18.01], [4.872, -0.149, 18.037], [0.499, 1.607, 18.379], [0.54, 5.43, 18.404], [0.493, 8.96, 18.274], [2.824, 1.63, 18.776], [2.876, 5.42, 18.707], [2.778, 8.935, 18.764], [5.265, 1.715, 20.268], [5.266, 5.348, 20.242], [5.279, 8.92, 20.275], [3.639, 3.539, 20.167], [3.64, 7.148, 20.26], [3.633, -0.078, 20.331], [1.192, 3.542, 20.097], [1.189, 7.124, 20.274], [1.191, -0.06, 20.378], [2.829, 1.816, 21.745], [2.816, 5.293, 21.711], [2.831, 8.876, 21.793], [0.509, 1.776, 22.154], [0.503, 5.335, 22.16], [0.503, 8.897, 22.171], [4.927, 3.568, 22.447], [4.894, 7.08, 22.492], [4.887, -0.046, 22.528]]}, "structure_relaxed_in_r2scan": {"lattice_angstrom": [[6.212, 0.0, 0.0], [0.0, 10.759, 0.0], [-0.654, 2.583, 38.538]], "species": ["Pd", "Pd", "Pd", "Si", "Si", "Si", "Pd", "Pd", "Pd", "Pd", "Si", "Si", "Si", "Pd", "Pd", "Pd", "Pd", "Pd", "Al", "Al", "Al", "Al", "Al", "Al", "Al", "Al", "N", "N", "N", "N", "N", "N", "N", "N", "Al", "Al", "Al", "Al", "Al", "Al", "Al", "Al", "N", "N", "N", "N", "N", "N", "N", "N", "Al", "Al", "Al", "Al", "Al", "Al", "Al", "Al", "N", "N", "N", "N", "N", "N", "N", "N", "Al", "Al", "Al", "Al", "Al", "Al", "Al", "Al", "N", "N", "N", "N", "N", "N", "N", "N", "Al", "Al", "Al", "Al", "Al", "Al", "Al", "Al", "N", "N", "N", "N", "N", "N", "N", "N", "Al", "Al", "Al", "Al", "Al", "Al", "Al", "Al", "N", "N", "N", "N", "N", "N", "N", "N", "Al", "Al", "Al", "Al", "Al", "Al", "Al", "Al", "N", "N", "N", "N", "N", "N", "N", "N", "Al", "Al", "Al", "Al", "Al", "Al", "Al", "Al", "N", "N", "N", "N", "N", "N", "N", "N", "Al", "Al", "Al", "Al", "Al", "Al", "Al", "Al", "N", "N", "N", "N", "N", "N", "N", "N", "Si", "Si", "Si", "Si", "Pd", "Pd", "Pd", "Pd", "Pd", "Pd", "Pd", "Pd", "Si", "Si", "Pd", "Pd", "Si", "Pd", "Pd", "Pd", "Pd", "Pd", "Si", "Si", "Si", "Pd", "Pd", "Pd", "Pd", "Pd", "Pd", "Si", "Si", "Si", "Pd", "Pd", "Pd", "Pd", "Pd", "Pd", "Si", "Si", "Si", "Pd", "Pd", "Pd", "Pd", "Pd", "Pd", "Si", "Si", "Si", "Pd", "Pd", "Pd"], "cartesian_positions_angstrom": [[2.397, 8.131, -14.889], [2.434, 0.973, -14.818], [2.427, 4.47, -14.845], [4.204, 2.708, -14.513], [4.159, 6.248, -14.48], [4.17, 9.983, -14.508], [0.295, 10.004, -14.162], [0.3, 6.25, -14.188], [0.306, 2.703, -14.144], [4.788, 8.119, -13.006], [0.977, 8.12, -12.822], [1.041, 4.506, -12.678], [1.083, 0.944, -12.601], [2.658, 6.341, -12.6], [4.825, 4.484, -12.733], [2.66, 9.868, -12.573], [2.65, 2.743, -12.508], [4.854, 0.985, -12.667], [4.615, 2.687, -10.343], [4.656, 8.072, -10.379], [6.203, 5.299, -10.3], [3.147, 5.361, -10.311], [3.101, 0.014, -10.253], [1.555, 8.079, -10.276], [6.2, 0.064, -10.24], [1.585, 2.68, -10.194], [6.198, 9.004, -9.723], [1.543, 6.26, -9.715], [4.695, 6.284, -9.712], [6.198, 3.523, -9.665], [3.118, 8.954, -9.677], [4.634, 0.913, -9.633], [1.56, 0.893, -9.596], [3.122, 3.608, -9.611], [6.203, 8.974, -7.794], [1.553, 6.27, -7.789], [4.671, 6.282, -7.792], [6.203, 3.567, -7.757], [3.113, 8.961, -7.769], [4.65, 0.903, -7.734], [1.554, 0.892, -7.712], [3.116, 3.593, -7.726], [1.545, 8.068, -7.204], [0.003, 5.371, -7.194], [4.666, 8.067, -7.187], [6.204, 10.754, -7.165], [3.113, 5.397, -7.182], [3.108, 10.747, -7.156], [1.555, 2.693, -7.157], [4.659, 2.687, -7.144], [0.001, 5.379, -5.281], [1.55, 8.067, -5.287], [-0.003, -0.006, -5.264], [1.552, 2.694, -5.259], [3.108, 5.389, -5.276], [4.662, 8.066, -5.28], [3.107, 10.752, -5.259], [4.66, 2.691, -5.253], [4.663, 6.276, -4.686], [6.213, 8.962, -4.684], [4.658, 0.895, -4.677], [6.213, 3.591, -4.678], [1.552, 6.278, -4.69], [3.105, 8.958, -4.687], [1.552, 0.896, -4.682], [3.106, 3.594, -4.682], [4.659, 6.276, -2.781], [6.212, 8.966, -2.781], [4.659, 0.897, -2.781], [6.212, 3.586, -2.781], [1.553, 6.276, -2.781], [3.106, 8.966, -2.781], [1.553, 0.897, -2.781], [3.106, 3.586, -2.781], [0.0, 5.38, -2.193], [1.553, 8.069, -2.193], [0.0, 0.0, -2.193], [1.553, 2.69, -2.193], [3.106, 5.38, -2.193], [4.659, 8.069, -2.193], [3.106, 10.759, -2.193], [4.659, 2.69, -2.193], [0.0, 5.38, -0.294], [1.553, 8.069, -0.294], [0.0, 0.0, -0.294], [1.553, 2.69, -0.294], [3.106, 5.38, -0.294], [4.659, 8.069, -0.294], [3.106, 10.759, -0.294], [4.659, 2.69, -0.294], [4.659, 6.276, 0.294], [6.212, 8.966, 0.294], [4.659, 0.897, 0.294], [6.212, 3.586, 0.294], [1.553, 6.276, 0.294], [3.106, 8.966, 0.294], [1.553, 0.897, 0.294], [3.106, 3.586, 0.294], [4.659, 6.276, 2.193], [6.212, 8.966, 2.193], [4.659, 0.897, 2.193], [6.212, 3.586, 2.193], [1.553, 6.276, 2.193], [3.106, 8.966, 2.193], [1.553, 0.897, 2.193], [3.106, 3.586, 2.193], [0.0, 5.38, 2.781], [1.553, 8.069, 2.781], [0.0, 0.0, 2.781], [1.553, 2.69, 2.781], [3.106, 5.38, 2.781], [4.659, 8.069, 2.781], [3.106, 10.759, 2.781], [4.659, 2.69, 2.781], [0.006, 5.384, 4.676], [1.55, 8.073, 4.682], [0.0, -0.0, 4.68], [1.561, 2.686, 4.686], [3.107, 5.382, 4.684], [4.663, 8.072, 4.68], [3.106, 10.762, 4.682], [4.668, 2.693, 4.675], [4.666, 6.279, 5.265], [6.21, 8.972, 5.283], [4.662, 0.903, 5.271], [6.22, 3.593, 5.266], [1.553, 6.283, 5.28], [3.107, 8.966, 5.263], [1.55, 0.89, 5.281], [3.119, 3.585, 5.267], [3.104, 8.962, 7.154], [4.664, 6.275, 7.158], [3.134, 3.586, 7.164], [0.028, 3.597, 7.158], [4.67, 0.899, 7.168], [1.556, 6.298, 7.187], [1.539, 0.88, 7.19], [6.207, 8.982, 7.193], [3.114, 5.381, 7.727], [1.575, 2.687, 7.723], [4.649, 8.062, 7.755], [3.122, 10.75, 7.748], [4.703, 2.693, 7.774], [1.554, 8.098, 7.778], [6.212, 5.384, 7.784], [6.185, 0.006, 7.812], [4.682, 8.089, 9.64], [1.654, 2.638, 9.602], [3.066, -0.001, 9.627], [3.068, 5.37, 9.618], [4.718, 2.74, 9.668], [0.047, 5.425, 9.689], [1.51, 8.092, 9.708], [6.186, 10.742, 9.768], [3.157, 3.595, 10.136], [1.586, 6.314, 10.175], [1.544, 0.872, 10.147], [0.136, 3.598, 10.262], [4.628, 6.27, 10.229], [6.17, 8.955, 10.265], [3.126, 8.977, 10.283], [4.578, 0.951, 10.329], [0.647, 3.621, 11.961], [4.334, 6.372, 11.975], [4.02, 1.272, 12.004], [3.231, 8.897, 12.082], [1.882, 0.33, 12.277], [2.029, 6.699, 12.322], [3.014, 3.514, 12.319], [5.674, 8.356, 12.496], [5.806, 2.015, 13.286], [5.768, 5.163, 13.315], [4.289, 10.48, 13.824], [1.991, 8.921, 14.175], [0.488, 10.742, 14.322], [0.489, 7.105, 14.445], [2.072, 5.144, 14.571], [2.121, 1.859, 14.562], [0.416, 3.504, 14.996], [4.147, 7.155, 14.606], [4.215, 3.524, 15.157], [5.881, 1.467, 16.088], [5.926, 5.5, 16.153], [5.867, 8.997, 15.863], [3.549, 1.654, 16.484], [3.559, 5.459, 16.41], [3.58, 8.926, 16.343], [1.748, 3.49, 16.944], [1.844, 7.267, 16.622], [1.885, -0.168, 16.596], [4.99, 3.486, 18.031], [4.907, 7.245, 18.009], [4.872, -0.161, 18.031], [0.486, 1.606, 18.342], [0.52, 5.41, 18.361], [0.469, 8.943, 18.221], [2.804, 1.61, 18.739], [2.85, 5.413, 18.68], [2.744, 8.926, 18.75], [5.25, 1.715, 20.227], [5.25, 5.325, 20.204], [5.279, 8.907, 20.23], [3.628, 3.521, 20.12], [3.633, 7.134, 20.232], [3.624, -0.086, 20.306], [1.195, 3.531, 20.018], [1.19, 7.092, 20.301], [1.186, -0.055, 20.421], [2.822, 1.813, 21.728], [2.813, 5.267, 21.699], [2.845, 8.87, 21.768], [0.503, 1.775, 22.128], [0.501, 5.294, 22.12], [0.51, 8.883, 22.128], [4.959, 3.547, 22.383], [4.937, 7.066, 22.409], [4.946, -0.046, 22.442]]}}, {"contact_face": "(0001)", "contact_strains_percent": [-4.0, -4.0], "area_angstrom2": 33.4, "formula": "Al36N36Pd24Si12", "electron_barrier_eV": 3.83, "hole_barrier_eV": 1.77, "interface_energy_J_per_m2": 2.2, "rough_electron_barrier_at_the_opposite_face_eV": 2.68, "k_mesh": [6, 6, 1], "largest_force_eV_per_angstrom": 0.106, "relaxation_settled": true, "thickest_mixed_layer_angstrom": 0.0, "contact_atoms": 36, "contact_atoms_over_3.6_angstrom_from_the_semiconductors": 27, "structure_from_the_learned_potential": {"lattice_angstrom": [[6.212, 0.0, 0.0], [3.106, 5.38, 0.0], [-0.074, -0.211, 38.05]], "species": ["Pd", "Pd", "Pd", "Si", "Si", "Si", "Pd", "Pd", "Pd", "Al", "Al", "Al", "Al", "N", "N", "N", "N", "Al", "Al", "Al", "Al", "N", "N", "N", "N", "Al", "Al", "Al", "Al", "N", "N", "N", "N", "Al", "Al", "Al", "Al", "N", "N", "N", "N", "Al", "Al", "Al", "Al", "N", "N", "N", "N", "Al", "Al", "Al", "Al", "N", "N", "N", "N", "Al", "Al", "Al", "Al", "N", "N", "N", "N", "Al", "Al", "Al", "Al", "N", "N", "N", "N", "Al", "Al", "Al", "Al", "N", "N", "N", "N", "Si", "Pd", "Pd", "Pd", "Si", "Pd", "Pd", "Pd", "Si", "Si", "Pd", "Pd", "Pd", "Si", "Pd", "Pd", "Pd", "Si", "Si", "Pd", "Pd", "Pd", "Si", "Pd", "Pd", "Pd", "Si"], "cartesian_positions_angstrom": [[5.652, 3.772, -14.62], [5.057, 0.533, -14.615], [1.918, 1.675, -14.611], [3.175, 3.792, -14.542], [3.184, 0.192, -13.002], [6.273, 2.003, -12.871], [4.0, 5.189, -12.675], [3.97, 2.371, -12.682], [7.776, 3.797, -12.616], [6.22, 5.372, -10.292], [3.118, 5.353, -10.266], [7.768, 2.727, -10.256], [4.637, 2.682, -10.237], [1.566, 0.918, -9.706], [4.671, 0.877, -9.689], [6.188, 3.589, -9.676], [3.107, 3.584, -9.622], [1.557, 0.903, -7.76], [4.662, 0.889, -7.753], [6.204, 3.588, -7.745], [3.105, 3.586, -7.719], [3.105, 0.002, -7.185], [0.007, 0.006, -7.178], [7.757, 2.69, -7.177], [4.66, 2.68, -7.175], [0.003, 0.003, -5.264], [7.762, 2.689, -5.263], [6.212, 5.38, -5.267], [4.66, 2.686, -5.262], [4.658, 0.893, -4.688], [6.21, 3.588, -4.688], [1.555, 0.897, -4.686], [3.105, 3.586, -4.692], [4.659, 0.897, -2.781], [6.212, 3.586, -2.781], [1.553, 0.897, -2.781], [3.106, 3.586, -2.781], [0.0, 0.0, -2.193], [7.765, 2.69, -2.193], [6.212, 5.38, -2.193], [4.659, 2.69, -2.193], [0.0, 0.0, -0.294], [7.765, 2.69, -0.294], [6.212, 5.38, -0.294], [4.659, 2.69, -0.294], [4.659, 0.897, 0.294], [6.212, 3.586, 0.294], [1.553, 0.897, 0.294], [3.106, 3.586, 0.294], [4.659, 0.897, 2.193], [6.212, 3.586, 2.193], [1.553, 0.897, 2.193], [3.106, 3.586, 2.193], [0.0, 0.0, 2.781], [7.765, 2.69, 2.781], [6.212, 5.38, 2.781], [4.659, 2.69, 2.781], [0.004, 0.002, 4.682], [7.763, 2.691, 4.682], [6.213, 5.38, 4.688], [4.66, 2.686, 4.682], [4.663, 0.894, 5.273], [6.208, 3.584, 5.273], [1.554, 0.9, 5.273], [3.106, 3.586, 5.267], [3.107, 3.586, 7.164], [4.662, 0.887, 7.179], [6.203, 3.589, 7.179], [1.561, 0.904, 7.179], [3.106, -0.0, 7.74], [4.646, 2.682, 7.764], [7.765, 2.705, 7.765], [3.12, 5.371, 7.765], [3.108, -0.001, 9.658], [0.028, 0.038, 9.671], [4.683, 2.646, 9.671], [7.72, 2.692, 9.671], [4.67, 0.863, 10.187], [1.577, 0.92, 10.186], [6.18, 3.592, 10.186], [3.108, 3.585, 10.288], [3.11, 3.586, 12.059], [2.059, 1.363, 12.279], [5.561, 3.787, 12.28], [4.814, 0.226, 12.282], [6.215, 1.789, 13.417], [3.991, 2.223, 14.107], [3.848, 5.027, 14.107], [7.702, 3.498, 14.108], [6.216, 5.377, 14.09], [3.109, 3.581, 15.967], [4.907, 0.306, 15.975], [1.936, 1.397, 15.976], [5.587, 3.66, 15.975], [6.215, 5.373, 17.809], [7.704, 3.559, 17.846], [3.935, 2.19, 17.843], [3.899, 4.99, 17.845], [6.215, 1.787, 17.637], [3.111, 3.578, 19.714], [4.972, 0.344, 19.7], [1.873, 1.43, 19.7], [5.585, 3.583, 19.7], [6.214, 5.372, 21.499], [7.707, 3.579, 21.576], [3.913, 2.178, 21.59], [3.917, 4.976, 21.588], [6.214, 1.785, 21.49]]}, "structure_relaxed_in_r2scan": {"lattice_angstrom": [[6.212, 0.0, 0.0], [3.106, 5.38, 0.0], [-0.048, -0.179, 38.111]], "species": ["Pd", "Pd", "Pd", "Si", "Si", "Si", "Pd", "Pd", "Pd", "Al", "Al", "Al", "Al", "N", "N", "N", "N", "Al", "Al", "Al", "Al", "N", "N", "N", "N", "Al", "Al", "Al", "Al", "N", "N", "N", "N", "Al", "Al", "Al", "Al", "N", "N", "N", "N", "Al", "Al", "Al", "Al", "N", "N", "N", "N", "Al", "Al", "Al", "Al", "N", "N", "N", "N", "Al", "Al", "Al", "Al", "N", "N", "N", "N", "Al", "Al", "Al", "Al", "N", "N", "N", "N", "Al", "Al", "Al", "Al", "N", "N", "N", "N", "Si", "Pd", "Pd", "Pd", "Si", "Pd", "Pd", "Pd", "Si", "Si", "Pd", "Pd", "Pd", "Si", "Pd", "Pd", "Pd", "Si", "Si", "Pd", "Pd", "Pd", "Si", "Pd", "Pd", "Pd", "Si"], "cartesian_positions_angstrom": [[5.63, 3.805, -14.649], [5.005, 0.493, -14.641], [1.918, 1.623, -14.636], [3.152, 3.759, -14.6], [3.166, 0.167, -12.935], [6.252, 1.964, -12.827], [3.955, 5.16, -12.731], [3.971, 2.368, -12.736], [7.755, 3.737, -12.683], [6.223, 5.39, -10.265], [3.146, 5.371, -10.278], [7.765, 2.75, -10.258], [4.639, 2.677, -10.26], [1.578, 0.943, -9.679], [4.687, 0.877, -9.675], [6.18, 3.6, -9.666], [3.116, 3.596, -9.625], [1.562, 0.915, -7.76], [4.671, 0.894, -7.758], [6.204, 3.594, -7.752], [3.111, 3.593, -7.731], [3.11, 0.008, -7.179], [0.015, 0.01, -7.171], [7.761, 2.703, -7.17], [4.662, 2.685, -7.169], [0.005, 0.006, -5.264], [7.764, 2.694, -5.264], [6.214, 5.384, -5.268], [4.661, 2.689, -5.263], [4.662, 0.897, -4.685], [6.211, 3.591, -4.686], [1.556, 0.901, -4.686], [3.108, 3.59, -4.689], [4.659, 0.897, -2.781], [6.212, 3.586, -2.781], [1.553, 0.897, -2.781], [3.106, 3.586, -2.781], [0.0, 0.0, -2.193], [7.765, 2.69, -2.193], [6.212, 5.38, -2.193], [4.659, 2.69, -2.193], [0.0, 0.0, -0.294], [7.765, 2.69, -0.294], [6.212, 5.38, -0.294], [4.659, 2.69, -0.294], [4.659, 0.897, 0.294], [6.212, 3.586, 0.294], [1.553, 0.897, 0.294], [3.106, 3.586, 0.294], [4.659, 0.897, 2.193], [6.212, 3.586, 2.193], [1.553, 0.897, 2.193], [3.106, 3.586, 2.193], [0.0, 0.0, 2.781], [7.765, 2.69, 2.781], [6.212, 5.38, 2.781], [4.659, 2.69, 2.781], [0.003, 0.002, 4.681], [7.763, 2.691, 4.681], [6.212, 5.38, 4.687], [4.66, 2.687, 4.682], [4.663, 0.895, 5.268], [6.209, 3.584, 5.268], [1.553, 0.901, 5.268], [3.106, 3.587, 5.262], [3.107, 3.587, 7.158], [4.662, 0.886, 7.173], [6.203, 3.589, 7.173], [1.562, 0.904, 7.173], [3.107, -0.0, 7.734], [4.646, 2.682, 7.756], [7.766, 2.706, 7.757], [3.122, 5.372, 7.757], [3.108, -0.0, 9.647], [0.032, 0.042, 9.66], [4.68, 2.643, 9.658], [7.717, 2.696, 9.66], [4.672, 0.859, 10.178], [1.583, 0.926, 10.181], [6.174, 3.594, 10.178], [3.107, 3.588, 10.282], [3.11, 3.577, 12.043], [2.07, 1.332, 12.289], [5.576, 3.8, 12.285], [4.786, 0.232, 12.284], [6.216, 1.785, 13.327], [4.021, 2.227, 14.117], [3.817, 5.042, 14.106], [7.693, 3.464, 14.11], [6.21, 5.37, 14.139], [3.107, 3.577, 15.986], [4.843, 0.242, 16.002], [2.015, 1.375, 15.999], [5.562, 3.741, 15.998], [6.212, 5.374, 17.881], [7.69, 3.524, 17.87], [3.968, 2.195, 17.87], [3.874, 5.013, 17.865], [6.212, 1.784, 17.514], [3.111, 3.575, 19.729], [4.934, 0.305, 19.736], [1.914, 1.415, 19.738], [5.574, 3.647, 19.737], [6.21, 5.375, 21.552], [7.702, 3.565, 21.602], [3.929, 2.184, 21.612], [3.9, 4.993, 21.607], [6.21, 1.793, 21.489]]}}], "notes_on_the_results": {"notes": ["the search could add or remove atoms at the chemical potentials given, as if from a reservoir, and the interface energy includes what that gained; had the two crystals been their only source, with pure elements left over, the same cells would give 2.25 J/m², or less if those elements reacted in turn"]}, "run_times": ["structure search with the learned potential PET-MAD, 2 runs (108 to 217 atoms): 458 to 818 s each on 16 vCPUs (AMD EPYC).", "r²SCAN relaxation in our DFT code, 2 runs (108 to 217 atoms): 198 to 376 s each on 16 vCPUs (AMD EPYC).", "r²SCAN single point in our DFT code (217 atoms): 1,259 s on 16 vCPUs (AMD EPYC).", "r²SCAN single point in our DFT code (108 atoms): 106 s on 16 vCPUs (AMD EPYC)."]}